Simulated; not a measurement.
{"series": "the reactions of one O vacancy (at O110, a vacancy of O) in a stack of amorphous SiO₂ on amorphous InGaZnO₄ (model 2), by the reagent", "what_changes": "the reagent", "about": "These values are gathered from the members' own records, and the series may have further members that aren't given here. A pair of members is compared in the methods that have both. The methods disagree on it if two put it in opposite orders, each by more than any stated margin, and it's otherwise too close to tell if one is within that margin. Signs are counted likewise. A percentage is null where the mean size is within the margin. Agreement between methods doesn't show that they're right.", "quantities": [{"quantity": "the barrier from the start, in eV", "methods_and_checks": [{"for": ["H that leaves"], "about": "Plane-wave PAW DFT, with waves that fade out about a cutoff of 510 eV and end at 561, the one k-point (¼, ¼, ¼) and 0.01 eV of Gaussian smearing. A learned potential proposed each route, and r²SCAN and HSE06 each relaxed its ends and its elastic band, unless a member's note says otherwise. The other hybrids are single points on HSE06's path, and the other functionals on r²SCAN's. Each member has its own lowest route, so the partner atoms can differ, as well as what the series changes. A route has a start and an end. Each is this route's own local minimum, with the reactants or the products side by side, and their lowest form can lie well under it. Against 10 measured activation energies of H₂'s reaction with dangling bonds and of the H's loss, with zero-point terms, HSE06 was 0.35 eV off on average (16% of their size). That missed our marks, but beat predicting no change between like cases. The others' mean misses were: HISS 0.36 eV (17%), r²SCAN 0.39 eV (18%). At the Si and Ge of a channel, its barriers counted from H₂ in the gas were on average 0.33 eV too low (21%), and its energies to free an H atom 0.48 eV too high (18%). Some of the measured barriers count from H₂ dissolved in the oxide, which could move that first error by 0.1 eV (6%) either way. Those are all in Si, SiGe, SiC or SiO₂, and no other material's, passivant's or step's energy was checked."}, {"for": ["H₂"], "about": "Plane-wave PAW DFT, with waves that fade out about a cutoff of 510 eV and end at 561, the one k-point (¼, ¼, ¼) and 0.01 eV of Gaussian smearing. A learned potential proposed each route, and r²SCAN and HSE06 each relaxed its ends and its elastic band, unless a member's note says otherwise. The other hybrids are single points on HSE06's path, and the other functionals on r²SCAN's. Each member has its own lowest route, so the partner atoms can differ, as well as what the series changes. A route has a start and an end. Each is this route's own local minimum, with the reactants or the products side by side, and their lowest form can lie well under it. A site alone was relaxed once from the clean stack's structure, with no search for lower forms. Against 10 measured activation energies of H₂'s reaction with dangling bonds and of the H's loss, with zero-point terms, HSE06 was 0.35 eV off on average (16% of their size). That missed our marks, but beat predicting no change between like cases. The others' mean misses were: HISS 0.36 eV (17%), r²SCAN 0.39 eV (18%). At the Si and Ge of a channel, its barriers counted from H₂ in the gas were on average 0.33 eV too low (21%), and its energies to free an H atom 0.48 eV too high (18%). Some of the measured barriers count from H₂ dissolved in the oxide, which could move that first error by 0.1 eV (6%) either way. Those are all in Si, SiGe, SiC or SiO₂, and no other material's, passivant's or step's energy was checked."}], "members": [{"member": "H that leaves", "note": "The step is H in the O vacancy → the vacancy + H on a nearby anion, in a cell of charge +1. In r²SCAN another route's end, with the products placed otherwise, lies 0.20 eV under this one's, so the barrier from there is that much higher. The two paths differ in whether In40–O214, Zn57–O88, Ga1–Ga4, In40–O78 and Zn46–O88 change, so some of the functionals' spread may come from that.", "HSE06": 1.42, "HISS": 1.67, "r²SCAN": 1.39}, {"member": "H₂", "note": "The step is the O vacancy + H₂ → 2 H on its cations. The two paths differ in whether In26–O73 and Zn53–O139 change, so some of the functionals' spread may come from that.", "HSE06": 1.25, "HISS": 1.29, "r²SCAN": 1.13, "r²SCAN+rVV10": 1.14, "RPBE": 1.29}], "agreement": {"margin": 0.05, "all methods": {"on_each_member's_sign": {"agree": 2, "disagree": 0}, "on_each_pair's_order": {"agree": 1, "disagree": 0}}, "HISS against HSE06": {"on_each_member's_sign": {"agree": 2, "disagree": 0}, "on_each_pair's_order": {"agree": 1, "disagree": 0}, "mean_difference": 0.145, "mean_absolute_difference_as_percent_of_the_mean_size": 10.9, "mean_absolute_difference_in_changes_between_members_as_percent_of_their_mean_size": 123.5}, "r²SCAN against HSE06": {"on_each_member's_sign": {"agree": 2, "disagree": 0}, "on_each_pair's_order": {"agree": 1, "disagree": 0}, "mean_difference": -0.075, "mean_absolute_difference_as_percent_of_the_mean_size": 5.6, "mean_absolute_difference_in_changes_between_members_as_percent_of_their_mean_size": 52.9}}}, {"quantity": "the reverse barrier, in eV", "methods_and_checks": [{"for": ["H that leaves"], "about": "Plane-wave PAW DFT, with waves that fade out about a cutoff of 510 eV and end at 561, the one k-point (¼, ¼, ¼) and 0.01 eV of Gaussian smearing. A learned potential proposed each route, and r²SCAN and HSE06 each relaxed its ends and its elastic band, unless a member's note says otherwise. The other hybrids are single points on HSE06's path, and the other functionals on r²SCAN's. Each member has its own lowest route, so the partner atoms can differ, as well as what the series changes. A route has a start and an end. Each is this route's own local minimum, with the reactants or the products side by side, and their lowest form can lie well under it. Against 10 measured activation energies of H₂'s reaction with dangling bonds and of the H's loss, with zero-point terms, HSE06 was 0.35 eV off on average (16% of their size). That missed our marks, but beat predicting no change between like cases. The others' mean misses were: HISS 0.36 eV (17%), r²SCAN 0.39 eV (18%). At the Si and Ge of a channel, its barriers counted from H₂ in the gas were on average 0.33 eV too low (21%), and its energies to free an H atom 0.48 eV too high (18%). Some of the measured barriers count from H₂ dissolved in the oxide, which could move that first error by 0.1 eV (6%) either way. Those are all in Si, SiGe, SiC or SiO₂, and no other material's, passivant's or step's energy was checked."}, {"for": ["H₂"], "about": "Plane-wave PAW DFT, with waves that fade out about a cutoff of 510 eV and end at 561, the one k-point (¼, ¼, ¼) and 0.01 eV of Gaussian smearing. A learned potential proposed each route, and r²SCAN and HSE06 each relaxed its ends and its elastic band, unless a member's note says otherwise. The other hybrids are single points on HSE06's path, and the other functionals on r²SCAN's. Each member has its own lowest route, so the partner atoms can differ, as well as what the series changes. A route has a start and an end. Each is this route's own local minimum, with the reactants or the products side by side, and their lowest form can lie well under it. A site alone was relaxed once from the clean stack's structure, with no search for lower forms. Against 10 measured activation energies of H₂'s reaction with dangling bonds and of the H's loss, with zero-point terms, HSE06 was 0.35 eV off on average (16% of their size). That missed our marks, but beat predicting no change between like cases. The others' mean misses were: HISS 0.36 eV (17%), r²SCAN 0.39 eV (18%). At the Si and Ge of a channel, its barriers counted from H₂ in the gas were on average 0.33 eV too low (21%), and its energies to free an H atom 0.48 eV too high (18%). Some of the measured barriers count from H₂ dissolved in the oxide, which could move that first error by 0.1 eV (6%) either way. Those are all in Si, SiGe, SiC or SiO₂, and no other material's, passivant's or step's energy was checked."}], "members": [{"member": "H that leaves", "note": "The step is H in the O vacancy → the vacancy + H on a nearby anion, in a cell of charge +1. In r²SCAN another route's end, with the products placed otherwise, lies 0.20 eV under this one's, so the barrier from there is that much higher. The two paths differ in whether In40–O214, Zn57–O88, Ga1–Ga4, In40–O78 and Zn46–O88 change, so some of the functionals' spread may come from that.", "HSE06": 1.21, "HISS": 1.34, "r²SCAN": 1.04}, {"member": "H₂", "note": "The step is the O vacancy + H₂ → 2 H on its cations. The two paths differ in whether In26–O73 and Zn53–O139 change, so some of the functionals' spread may come from that.", "HSE06": 1.94, "HISS": 2.2, "r²SCAN": 1.83, "r²SCAN+rVV10": 1.8, "RPBE": 1.56}], "agreement": {"margin": 0.05, "all methods": {"on_each_member's_sign": {"agree": 2, "disagree": 0}, "on_each_pair's_order": {"agree": 1, "disagree": 0}}, "HISS against HSE06": {"on_each_member's_sign": {"agree": 2, "disagree": 0}, "on_each_pair's_order": {"agree": 1, "disagree": 0}, "mean_difference": 0.195, "mean_absolute_difference_as_percent_of_the_mean_size": 12.4, "mean_absolute_difference_in_changes_between_members_as_percent_of_their_mean_size": 17.8}, "r²SCAN against HSE06": {"on_each_member's_sign": {"agree": 2, "disagree": 0}, "on_each_pair's_order": {"agree": 1, "disagree": 0}, "mean_difference": -0.14, "mean_absolute_difference_as_percent_of_the_mean_size": 8.9, "mean_absolute_difference_in_changes_between_members_as_percent_of_their_mean_size": 8.2}}}, {"quantity": "the reaction energy, in eV", "methods_and_checks": [{"for": ["H that leaves"], "about": "Plane-wave PAW DFT, with waves that fade out about a cutoff of 510 eV and end at 561, the one k-point (¼, ¼, ¼) and 0.01 eV of Gaussian smearing. A learned potential proposed each route, and r²SCAN and HSE06 each relaxed its ends and its elastic band, unless a member's note says otherwise. The other hybrids are single points on HSE06's path, and the other functionals on r²SCAN's. Each member has its own lowest route, so the partner atoms can differ, as well as what the series changes. A route has a start and an end. Each is this route's own local minimum, with the reactants or the products side by side, and their lowest form can lie well under it. Against 10 measured activation energies of H₂'s reaction with dangling bonds and of the H's loss, with zero-point terms, HSE06 was 0.35 eV off on average (16% of their size). That missed our marks, but beat predicting no change between like cases. The others' mean misses were: HISS 0.36 eV (17%), r²SCAN 0.39 eV (18%). At the Si and Ge of a channel, its barriers counted from H₂ in the gas were on average 0.33 eV too low (21%), and its energies to free an H atom 0.48 eV too high (18%). Some of the measured barriers count from H₂ dissolved in the oxide, which could move that first error by 0.1 eV (6%) either way. Those are all in Si, SiGe, SiC or SiO₂, and no other material's, passivant's or step's energy was checked."}, {"for": ["H₂"], "about": "Plane-wave PAW DFT, with waves that fade out about a cutoff of 510 eV and end at 561, the one k-point (¼, ¼, ¼) and 0.01 eV of Gaussian smearing. A learned potential proposed each route, and r²SCAN and HSE06 each relaxed its ends and its elastic band, unless a member's note says otherwise. The other hybrids are single points on HSE06's path, and the other functionals on r²SCAN's. Each member has its own lowest route, so the partner atoms can differ, as well as what the series changes. A route has a start and an end. Each is this route's own local minimum, with the reactants or the products side by side, and their lowest form can lie well under it. A site alone was relaxed once from the clean stack's structure, with no search for lower forms. Against 10 measured activation energies of H₂'s reaction with dangling bonds and of the H's loss, with zero-point terms, HSE06 was 0.35 eV off on average (16% of their size). That missed our marks, but beat predicting no change between like cases. The others' mean misses were: HISS 0.36 eV (17%), r²SCAN 0.39 eV (18%). At the Si and Ge of a channel, its barriers counted from H₂ in the gas were on average 0.33 eV too low (21%), and its energies to free an H atom 0.48 eV too high (18%). Some of the measured barriers count from H₂ dissolved in the oxide, which could move that first error by 0.1 eV (6%) either way. Those are all in Si, SiGe, SiC or SiO₂, and no other material's, passivant's or step's energy was checked."}], "members": [{"member": "H that leaves", "note": "The step is H in the O vacancy → the vacancy + H on a nearby anion, in a cell of charge +1. In r²SCAN another route's end, with the products placed otherwise, lies 0.20 eV under this one's, so the barrier from there is that much higher. The two paths differ in whether In40–O214, Zn57–O88, Ga1–Ga4, In40–O78 and Zn46–O88 change, so some of the functionals' spread may come from that.", "HSE06": 0.21, "HISS": 0.33, "r²SCAN": 0.35}, {"member": "H₂", "note": "The step is the O vacancy + H₂ → 2 H on its cations. The two paths differ in whether In26–O73 and Zn53–O139 change, so some of the functionals' spread may come from that.", "HSE06": -0.69, "HISS": -0.91, "r²SCAN": -0.7, "r²SCAN+rVV10": -0.66, "RPBE": -0.27}], "agreement": {"margin": 0.05, "all methods": {"on_each_member's_sign": {"agree": 2, "disagree": 0}, "on_each_pair's_order": {"agree": 1, "disagree": 0}}, "HISS against HSE06": {"on_each_member's_sign": {"agree": 2, "disagree": 0}, "on_each_pair's_order": {"agree": 1, "disagree": 0}, "mean_difference": -0.05, "mean_absolute_difference_as_percent_of_the_mean_size": 37.8, "mean_absolute_difference_in_changes_between_members_as_percent_of_their_mean_size": 37.8}, "r²SCAN against HSE06": {"on_each_member's_sign": {"agree": 2, "disagree": 0}, "on_each_pair's_order": {"agree": 1, "disagree": 0}, "mean_difference": 0.065, "mean_absolute_difference_as_percent_of_the_mean_size": 16.7, "mean_absolute_difference_in_changes_between_members_as_percent_of_their_mean_size": 16.7}}}]}